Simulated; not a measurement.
{"subject": "2H-WS₂ with Sn on 4.17% of the W sites (7.7×10²⁰ cm⁻³)", "series": ["Dopants on 4.17% of the W sites of 2H-WS₂ (7.7×10²⁰ cm⁻³)", "Sn on W in 2H-WS₂"], "host": {"name": "2H-WS₂", "space_group": "P6_3/mmc", "conventional_vectors_ang": {"a": [3.17, 0.0, 0.0], "b": [-1.585, 2.746, 0.0], "c": [0.0, 0.0, 12.494]}, "about": "Its lattice was relaxed beforehand in our DFT code, with r²SCAN+rVV10. It's the bulk layered crystal, and not a monolayer. Where the cell has several layers, only one holds a dopant.", "conduction_edge_at": "0.53 of the way from Γ to K", "valence_edge_at": "Γ"}, "cell": {"about": "One neutral dopant in a periodic cell with the undoped lattice, so the dopants form an ordered array, all of them substitutional, with no pairs, clusters or compensating defects. It doesn't show whether so much can be dissolved, or how much of it would be active in a real sample. In particular, one neutral dopant can't form a negative DX centre by taking another's electron.", "formula": "W23S48Sn", "nearest_dopants_apart_ang": 11.0, "vectors_ang": [[0.0, -10.983, 0.0], [-9.511, -5.491, 0.0], [0.0, 0.0, -12.494]]}, "structure": {"method": "r²SCAN+rVV10 in VASP 6.6.1 (our patched build), on a k-mesh of 3×3×3, through Γ, with our own optimiser. PBEsol first relaxed 6 starts with no symmetry in a cell of 72 atoms: the dopant on its site, with its neighbours moved out or in, with a bond broken in either of two ways, and shaken. r²SCAN+rVV10 then relaxed the lowest few there, each with the symmetry that it nearly had, and the best once more with no symmetry and a bond stretched. A form with less symmetry is taken only if it's lower by about 0.03 eV. In r²SCAN+rVV10, a dopant whose valence differs from the replaced atom's began with a moment, and unless one is given lost it, or was lower without it. A hybrid's own relaxation, which wasn't run, might trap a carrier that this leaves free.", "site": "W site, beside 6 S", "point_group": "-6m2", "keeps_the_site's_symmetry": true, "dopant's_move_ang": 0.0, "bonds_ang": ["S 2.534", "S 2.534", "S 2.534", "S 2.534", "S 2.534", "S 2.534"], "the_replaced_atom's_bonds_ang": ["S 2.409", "S 2.409", "S 2.409", "S 2.409", "S 2.409", "S 2.409"], "atoms_near_the_dopant_ang": ["Sn 0.000 0.000 0.000", "S 0.000 1.977 1.584", "S 0.000 1.977 -1.584", "S -1.712 -0.989 1.584", "S -1.712 -0.989 -1.584", "S 1.712 -0.989 1.584", "S 1.712 -0.989 -1.584", "W -1.647 -2.818 0.000", "W 3.264 -0.017 0.000", "W 1.647 -2.818 0.000", "W -1.617 2.835 0.000", "W -3.264 -0.017 0.000", "W 1.617 2.835 0.000", "S 3.149 1.818 1.561", "S 3.149 1.818 -1.561", "S 0.000 -3.636 1.561", "S 0.000 -3.636 -1.561", "S -3.149 1.818 1.561", "S -3.149 1.818 -1.561"]}, "lattice_strain": {"method": "r²SCAN+rVV10 in VASP 6.6.1 (our patched build): the doped cell's stress, less the undoped cell's and corrected for the plane waves' cutoff and the forces left on its atoms, over the host's stiffness. This is the strain that would free the cell, to first order, averaged over the dopant's orientations. It includes the free carriers' own effect. The bands below are at the undoped lattice, and the gap's further change is the undoped host's under this strain, in r²SCAN+rVV10.", "known_error": "Against measured lattices, for 17 dopants in Si, Ge, diamond, GaAs, GaSb and two oxides, the median error in the strain over the dopants' density was 0.25 Å³, or 9%, with every sign right, which passed our check. In those oxides, Nb's in SrTiO₃ was 1% too large, and Sn's in In₂O₃ 37% too small. It has no layered host.", "mean_linear_strain_percent": 0.317, "by_axis_percent": {"across c": 0.671, "along c": -0.392}, "linear_strain_over_the_dopants'_density_ang3": 4.14, "gap's_further_change_eV": -0.029}, "bands": {"method": "Each method is a self-consistent run in VASP 6.6.1 (our patched build) on the structure above, with a Gaussian smearing of 0.08 eV and no spin–orbit coupling. Our own script unfolds its orbitals by projecting them on the host's Bloch states. A doped cell's band edge is where most of the weight of the host's edge state has gone, so the dopant's own states may lie in the gap beyond it. Where the dopant splits degenerate states, an edge or valley is the mean of those that fold onto one k-point of the cell. Changes are from the same cell with no dopant, and an edge's own shift is against the mean potential at the cores of the host's atoms beyond the dopant's neighbours. A share on an atom is that of the weight within all the atoms' spheres. Carriers count as free where over half of their orbital (or 35%, if that gives a whole number of them) lies on the host's few states nearest the edge, or nearly all on its nearest dozen, and the edge itself holds some. Two filled orbitals that share one such state evenly count as one. The plane waves reach 330 eV, with the PAW files S_GW, Sn_d and W_sv. Levels are from the doped cell's valence edge, and their ranges are over the k-points that were run. The dopant's own are the states with over a quarter of their weight on it, within the energies that were looked at. For these levels, an edge that isn't well defined is taken as the undoped cell's, aligned by the potential at the cores, or, in a cell with no free carriers or partly filled band, as its lowest empty level, if that is higher.", "known_error": "Which of a dopant's carriers are bound, and its own levels, weren't checked against measurements, and one dopant in a cell can't be a mixture of charge states. Mo on 6.25% of In₂O₃'s In sites has no free electrons here in HSE06, though measured Mo-doped films have 2 to 5×10²⁰ cm⁻³. In our tests on F in ZnO and Al in Si, a cutoff of 620 eV with finer grids moved the meta-GGAs' change of gap, Fermi level and mass by at most 1%. For Al in 54 atoms of Si, a finer k-mesh moved HSE06's by 3%, 1% and under 1%. The array's shape matters. For 147 dopants in two shapes of cell, scaled to one concentration, r²SCAN's change of gap differed by a median of 0.012 eV (28% of it), and for one in ten by over 0.04 eV, or more than its own size.", "HSE06, a screened hybrid": {"k_mesh": "2×2×2, shifted off Γ", "spin": "It was run without spin.", "outcome": "The dopant mixes so strongly with the host's valence band that its holes are neither clearly free nor clearly bound, so they are given no number, Fermi level or mass.", "undoped_gap_eV": 1.576, "conduction_edge": {"shift_eV": 0.031, "weight_kept_percent": 90, "on_the_dopant_percent": 2.6, "split_between": [{"shift_eV": -0.24, "weight_percent": 10}, {"shift_eV": -0.142, "weight_percent": 16}, {"shift_eV": 0.004, "weight_percent": 34}, {"shift_eV": 0.204, "weight_percent": 22}, {"shift_eV": 0.385, "weight_percent": 8}]}, "valence_edge": {"note": "It isn't well defined, since the dopant spreads its weight over levels that lie well apart.", "split_between": [{"shift_eV": -0.514, "weight_percent": 15}, {"shift_eV": -0.012, "weight_percent": 75}]}, "next_valleys": [{"band": "conduction", "at": "0.25 of the way from K to H", "from_the_edge_when_undoped_eV": 0.122, "change_eV": -0.038}], "impurity_bands_in_the_gap": [{"mean_eV": 0.22, "range_eV": [0.0, 0.29], "filled_percent": 14, "on_the_dopant_percent": 4, "on_its_neighbours_percent": 7, "can_hold_electrons": 2}], "energies_looked_at_eV": [-1.8, 3.0]}, "r²SCAN, a meta-GGA": {"k_mesh": "5×5×5, through Γ", "spin": "It was run without spin.", "outcome": "The dopant mixes so strongly with the host's valence band that its holes are neither clearly free nor clearly bound, so they are given no number, Fermi level or mass.", "undoped_gap_eV": 1.149, "conduction_edge": {"shift_eV": 0.031, "weight_kept_percent": 90, "on_the_dopant_percent": 2.3, "split_between": [{"shift_eV": -0.215, "weight_percent": 10}, {"shift_eV": -0.125, "weight_percent": 16}, {"shift_eV": 0.004, "weight_percent": 34}, {"shift_eV": 0.193, "weight_percent": 22}, {"shift_eV": 0.367, "weight_percent": 7}]}, "valence_edge": {"note": "It isn't well defined, since the dopant spreads its weight over levels that lie well apart.", "split_between": [{"shift_eV": -0.58, "weight_percent": 9}, {"shift_eV": -0.054, "weight_percent": 80}]}, "gap_between_the_cell's_filled_and_empty_bands_at_the_k_points_run_eV": -0.001, "next_valleys": [{"band": "conduction", "at": "0.25 of the way from K to H", "from_the_edge_when_undoped_eV": 0.168, "change_eV": -0.037}], "notes": ["The cell's own gap is negative, as its filled and empty bands overlap."]}, "TASK, a meta-GGA made for band gaps": {"k_mesh": "5×5×5, through Γ", "spin": "It was run without spin.", "outcome": "The dopant mixes so strongly with the host's valence band that its holes are neither clearly free nor clearly bound, so they are given no number, Fermi level or mass.", "undoped_gap_eV": 1.374, "conduction_edge": {"shift_eV": 0.02, "weight_kept_percent": 90, "on_the_dopant_percent": 2.0, "split_between": [{"shift_eV": -0.279, "weight_percent": 9}, {"shift_eV": -0.147, "weight_percent": 15}, {"shift_eV": 0.006, "weight_percent": 34}, {"shift_eV": 0.174, "weight_percent": 22}, {"shift_eV": 0.328, "weight_percent": 8}]}, "valence_edge": {"note": "It isn't well defined, since the dopant spreads its weight over levels that lie well apart.", "split_between": [{"shift_eV": -0.569, "weight_percent": 10}, {"shift_eV": -0.039, "weight_percent": 80}]}, "gap_between_the_cell's_filled_and_empty_bands_at_the_k_points_run_eV": 0.0, "next_valleys": [{"band": "conduction", "at": "0.25 of the way from K to H", "from_the_edge_when_undoped_eV": 0.022, "change_eV": -0.022}], "impurity_bands_in_the_gap": [{"mean_eV": 0.08, "range_eV": [-0.11, 0.14], "filled_percent": 3, "on_the_dopant_percent": 4, "on_its_neighbours_percent": 5, "can_hold_electrons": 2}], "energies_looked_at_eV": [-1.3, 2.6]}, "LAK, a meta-GGA made for gaps and bonding": {"k_mesh": "5×5×5, through Γ", "spin": "It was run without spin.", "outcome": "The dopant mixes so strongly with the host's valence band that its holes are neither clearly free nor clearly bound, so they are given no number, Fermi level or mass.", "undoped_gap_eV": 1.193, "conduction_edge": {"shift_eV": 0.032, "weight_kept_percent": 90, "on_the_dopant_percent": 2.4, "split_between": [{"shift_eV": -0.184, "weight_percent": 11}, {"shift_eV": -0.126, "weight_percent": 15}, {"shift_eV": 0.003, "weight_percent": 34}, {"shift_eV": 0.189, "weight_percent": 23}]}, "valence_edge": {"note": "It isn't well defined, since the dopant spreads its weight over levels that lie well apart.", "split_between": [{"shift_eV": -0.55, "weight_percent": 12}, {"shift_eV": -0.014, "weight_percent": 78}]}, "gap_between_the_cell's_filled_and_empty_bands_at_the_k_points_run_eV": -0.001, "next_valleys": [{"band": "conduction", "at": "0.25 of the way from K to H", "from_the_edge_when_undoped_eV": 0.163, "change_eV": -0.039}], "impurity_bands_in_the_gap": [{"mean_eV": 0.06, "range_eV": [-0.14, 0.12], "filled_percent": 3, "on_the_dopant_percent": 4, "on_its_neighbours_percent": 6, "can_hold_electrons": 2}], "energies_looked_at_eV": [-1.6, 2.5], "notes": ["The cell's own gap is negative, as its filled and empty bands overlap."]}}, "run_times": ["PBEsol relaxation of a doped cell in VASP, 6 runs (72 atoms): 416 to 1,853 s each on 8 vCPUs (AMD EPYC, Intel Xeon).", "r²SCAN+rVV10 relaxation of a doped cell in VASP, 2 runs (72 atoms): 732 to 1,667 s each on 32 vCPUs (Intel Xeon).", "r²SCAN bands of the doped cell in VASP (72 atoms): 946 s on 32 vCPUs (AMD EPYC).", "r²SCAN+rVV10 stress of the doped cell in VASP (72 atoms): 845 s on 32 vCPUs (AMD EPYC).", "r²SCAN+rVV10 stress of the undoped cell in VASP (72 atoms): 1,370 s on 32 vCPUs (AMD EPYC).", "r²SCAN bands of the undoped cell in VASP (72 atoms): 816 s on 32 vCPUs (AMD EPYC).", "TASK bands of the doped cell in VASP (72 atoms): 778 s on 32 vCPUs (Intel Xeon).", "TASK bands of the undoped cell in VASP (72 atoms): 767 s on 32 vCPUs (Intel Xeon).", "LAK bands of the doped cell in VASP (72 atoms): 1,395 s on 32 vCPUs (AMD EPYC).", "LAK bands of the undoped cell in VASP (72 atoms): 724 s on 32 vCPUs (Intel Xeon).", "HSE06 bands of the doped cell in VASP (72 atoms): 5,090 s on 32 vCPUs (AMD EPYC).", "HSE06 bands of the undoped cell in VASP (72 atoms): 8,200 s on 32 vCPUs (AMD EPYC)."]}